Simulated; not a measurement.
{"reaction": "[BH2(OiPr)]2 → 2 BH2(OiPr)", "what": "Splitting the dimer of isopropoxyborane, in the gas", "ligands": {"OiPr": "isopropoxo"}, "about": "Each species is calculated as one uncharged molecule in vacuum, in its lowest form found, whatever its form in a real solid, liquid or vapour. Molecules are chosen to fill series, and some have never been made.", "series": ["Splitting the dimer of MH2(OiPr), in the gas", "Splitting the dimer of B(OiPr)Z2, in the gas", "Splitting the dimer of BH2Z, in the gas"], "method": {"program": "The DFT code, in Gaussian basis sets, with all electrons and scalar relativity (X2C).", "structures": "Shapes, conformers and spins were searched with the learned potential OrbMol-v2. The lowest few of each spin were then relaxed in PBE0-D3(BJ), which also gave the harmonic vibrations. That used x2c-TZVPPall on C and H, and the energies' basis on other atoms.", "energies": "Single points on those structures, each with a search for lower electronic states, in x2c-TZVPPall (quadruple zeta from K on) with added diffuse functions, and with no counterpoise correction. Open shells are unrestricted, and so is a singlet where that lowers it. Each species has the spin that is lowest in ωB97M-V, which is the main method. ωB97M(2) is a double hybrid.", "CCSD(T)": "On restricted Hartree–Fock orbitals, in x2c-TZVPPall, plus MP2's change on going to x2c-QZVPPall with added diffuse functions. Hf to Hg instead have cc-pwCVTZ-PP and cc-pwCVQZ-PP, with core potentials. The valence is correlated, with any shells just under it, and the rest is frozen. It isn't extrapolated to a complete basis.", "thermal_terms": "An ideal gas at 1 bar, of rigid rotors with PBE0-D3(BJ)'s unscaled harmonic vibrations. The entropy of modes under about 100 cm⁻¹ is damped by Grimme's formula. Only one conformer counts, so entropies and free energies of floppy molecules are rough. All the methods share these terms, and the spin–orbit shift.", "charges_and_bond_orders": "Intrinsic charges and spin populations come from the DFT code's own form of intrinsic atomic orbitals, and bond orders are Wiberg–Mayer indices in similar orbitals.", "spin_orbit_coupling": "Only degenerate radicals' first-order lowering is counted, from their PBE0 orbitals, or for a free atom from the DFT code's built-in PBE atom."}, "check_against_measurements": "This reaction counts as unchecked, as the check had too few cases like it. On 20 measured enthalpies of splitting dimers (halides of Li, Na, K, Al, Ga, In, Sn and Fe, and Al2Me6), ωB97M-V is off by a mean of 5 kJ/mol (3.1%), and passes the marks that were set beforehand.", "check_of_the_search": "Of 139 random reactions that were searched again, with 2.5 times the effort and other random starts, 0 of 263 species and 2 of 32 saddles came out over 4 kJ/mol lower. The largest fall in a barrier was 41 kJ/mol (13%). The reaction enthalpies moved by a mean of 0.1 kJ/mol (0.04%). That leaves out 1 whose repeat hadn't ended.", "products_less_reactants": {"enthalpy_at_298_K_kJ_per_mol": {"ωB97M-V": 51.4, "PBE0-D3(BJ)": 55.1, "r²SCAN-D4": 51.6, "ωB97M(2)": 49.1, "CCSD(T)": 51.2}, "agreement": "The 5 values agree on its sign. They span 6 kJ/mol, or 12% of ωB97M-V's.", "its_parts_kJ_per_mol": {"ωB97M-V electronic energy": 61.6, "spin–orbit shift": 0.0, "PBE0-D3(BJ) zero-point energy": -14.4, "heating to 298 K": 4.2}, "PBE0-D3(BJ)_entropy_at_298_K_J_per_mol_K": 213, "ωB97M-V_Gibbs_energy_at_1_bar_kJ_per_mol": {"298 K": -12, "500 K": -56, "700 K": -99}, "D3(BJ)_dispersion's_part_of_PBE0's_value_kJ_per_mol": 17.7}, "ceilings_on_the_rate": {"method": "A rough ceiling, as no path was searched: the equilibrium constant, times the rate at which the two products would rejoin if every collision of hard spheres 5 Å across did so, and at most kT/h. A barrier to rejoining, a change of spin or the need to line up makes the real rate lower, perhaps by powers of ten. It's the forward rate alone, in the high-pressure limit, so a small molecule at a reactor's pressure can be far slower, and a surface far faster. The rates aren't checked against measurements, and an error of 10 kJ/mol changes one 8-fold at 300 °C. The methods share their entropies, whose error can be tenfold too, and isn't in the spread.", "200 °C": "In every method it's at the cap that kT/h sets, 10^13.0 per s, so the energies don't limit it.", "300 °C": "In every method it's at the cap that kT/h sets, 10^13.1 per s, so the energies don't limit it.", "400 °C": "In every method it's at the cap that kT/h sets, 10^13.1 per s, so the energies don't limit it."}, "species": [{"species": "[BH2(OiPr)]2", "name": "isopropoxyborane dimer", "formula": "C6H18B2O2", "spin": "singlet", "starts_relaxed": {"by the learned potential": 64, "by DFT, until clearly higher": 2}, "in_PBE0-D3(BJ)": {"bonds_to_the_centre": [{"ligand": "H", "count": 2, "distances_Å": {"B–H": 1.201}, "bond_order": 0.97, "relaxed_force_constant_N_per_m": 356, "ligand's_intrinsic_charge_e": 0.0}, {"ligand": "H", "count": 2, "distances_Å": {"B–H": 1.211}, "bond_order": 0.95, "relaxed_force_constant_N_per_m": 332, "ligand's_intrinsic_charge_e": -0.04}, {"ligand": "OiPr", "count": 2, "binds": "bridging", "distances_Å": {"B–O": [1.538, 1.538]}, "sum_of_those_bonds'_orders": 1.41, "ligand's_intrinsic_charge_e": -0.02}], "angles_degrees": {"H–B–H": [117], "H–B–O": [111, 113], "O–B–O": [89]}, "distance_between_the_centres_Å": 2.164, "bond_order_between_the_centres": 0.03, "centre's_charge_e": {"intrinsic": 0.06, "Bader": 2.06}, "dipole_moment_D": 1.41, "highest_filled_level_eV": -7.48, "orbital_gap_eV": 7.34, "zero_point_energy_kJ_per_mol": 645.5, "entropy_at_298_K_J_per_mol_K": 438, "strongest_harmonic_infrared_bands_[cm⁻¹,km/mol]": [[992, 185], [1147, 331], [1191, 302], [2463, 142], [2572, 340]], "atoms_Å": "B 0.000 0.000 0.000; H 0.856 0.834 -0.121; H -0.090 -0.817 -0.890; C -3.687 1.092 0.002; C -2.408 0.638 -0.657; C -1.950 1.559 -1.762; O -1.377 0.590 0.345; H -4.494 1.112 -0.733; H -3.568 2.095 0.414; H -3.975 0.415 0.807; H -2.523 -0.383 -1.041; H -1.014 1.211 -2.200; H -1.802 2.570 -1.378; H -2.704 1.593 -2.550; B -1.492 -0.401 1.515; H -1.780 0.125 2.555; H -2.147 -1.370 1.198; C 1.968 -2.039 1.145; C 0.501 -2.033 1.501; C 0.231 -2.506 2.908; O 0.013 -0.686 1.376; H 2.359 -3.055 1.206; H 2.530 -1.408 1.836; H 2.127 -1.672 0.130; H -0.063 -2.641 0.784; H -0.835 -2.468 3.137; H 0.764 -1.882 3.629; H 0.569 -3.536 3.023"}}, {"species": "BH2(OiPr)", "name": "isopropoxyborane", "formula": "C3H9BO", "spin": "singlet", "starts_relaxed": {"by the learned potential": 32, "by DFT, until clearly higher": 1}, "in_PBE0-D3(BJ)": {"bonds_to_the_centre": [{"ligand": "H", "count": 2, "distances_Å": {"B–H": 1.196}, "bond_order": 0.97, "relaxed_force_constant_N_per_m": 372, "ligand's_intrinsic_charge_e": 0.01}, {"ligand": "OiPr", "count": 1, "distances_Å": {"B–O": 1.337}, "bond_order": 1.31, "relaxed_force_constant_N_per_m": 711, "ligand's_intrinsic_charge_e": -0.13}], "angles_degrees": {"H–B–H": [123], "H–B–O": [117, 120]}, "centre's_charge_e": {"intrinsic": 0.14, "Bader": 2.05}, "dipole_moment_D": 1.82, "highest_filled_level_eV": -8.48, "orbital_gap_eV": 8.06, "zero_point_energy_kJ_per_mol": 315.5, "entropy_at_298_K_J_per_mol_K": 325, "strongest_harmonic_infrared_bands_[cm⁻¹,km/mol]": [[1409, 127], [1420, 166], [2536, 120], [2642, 179], [3138, 78]], "atoms_Å": "B 0.000 0.000 0.000; H 0.552 -0.590 -0.882; H -0.934 -0.460 0.604; C -0.634 3.295 0.711; C -0.112 2.021 1.336; C 0.946 2.276 2.385; O 0.464 1.217 0.302; H -1.080 3.936 1.474; H -1.391 3.076 -0.042; H 0.181 3.843 0.233; H -0.943 1.459 1.778; H 1.797 2.800 1.944; H 0.541 2.890 3.191; H 1.303 1.338 2.812"}}], "notes_on_the_results": {"remarks": ["The dimer is bridged by 2 OiPr."]}, "run_times": ["search over shapes, conformers and spins, with the learned potential OrbMol-v2, 2 runs (14 to 28 atoms): 42 to 298 s each on 4 vCPUs (AMD EPYC).", "PBE0-D3(BJ) relaxations and vibrations, in the DFT code (28 atoms): 134 s on 16 vCPUs (AMD EPYC).", "single points in four functionals, with PBE0's charges and bond orders, in the DFT code (28 atoms): 126 s on 16 vCPUs (AMD EPYC).", "PBE0-D3(BJ) relaxations and vibrations, in the DFT code (14 atoms): 97 s on 4 vCPUs (AMD EPYC).", "single points in four functionals, with PBE0's charges and bond orders, in the DFT code (14 atoms): 78 s on 4 vCPUs (AMD EPYC).", "CCSD(T) in a triple-zeta basis, and MP2 in a quadruple-zeta one, in the DFT code (28 atoms): 33 s on one H200.", "CCSD(T) in a triple-zeta basis, and MP2 in a quadruple-zeta one, in the DFT code (14 atoms): 40 s on 16 vCPUs (AMD EPYC)."]}